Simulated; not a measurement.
{"formula": "Pd3Au2In4", "space_group": "C2/m", "property": "relaxed structure and formation energy", "method": {"name": "r²SCAN", "program": "dft", "known_error": "On alloys and other crystals with few anions or none in our tests, it missed measured formation enthalpies by 0.05 eV per atom and volumes by 1.5% on average. Its competing phases and elements may have used any of our builds. Put on one zero, their energies agreed within 0.13 meV per atom in nine of ten, but about one magnetic run in fifty ended in another state."}, "notes": ["A learned potential took the relaxation's first steps, and DFT finished it. No distortion of lower symmetry was looked for, except any that an order of spins or orbitals brings, so the crystal may be unstable against one.", "The values with spin–orbit coupling rest on a further run, with no atom moved. All the others leave it out.", "The hull is built from a list of measured and predicted phases of these elements, in the same method. Most of those were relaxed by a learned potential and then loosely by DFT, which in a few left the potential's cell as it was.", "In our tests the cohesive energies of 22 transition metals missed by 0.4 eV per atom on average, and a compound carries its elements' errors in proportion.", "The states at the Fermi level are averaged over about 0.1 eV.", "A label such as Pd1 counts that element's sites, in the structure's order.", "The formation energy is relative to fcc Pd (ferromagnetic in r²SCAN, unlike the real metal; the moments lower that metal by about 10 meV per Pd atom), fcc Au and tetragonal In.", "Our list of phases has no other structure of this formula, so none was compared."], "values": {"formation_energy_eV_per_atom": -0.39, "energy_above_hull_meV_per_atom": 66, "cohesive_energy_eV_per_atom": 3.58, "band_gap_eV": 0.0, "states_at_fermi_level_per_eV_per_atom": 0.28, "unenhanced_sommerfeld_coefficient_mJ_per_K2_per_mol_of_atoms": 0.67, "density_g_per_cm3": 11.56, "volume_Å3_per_atom": 18.72, "magnetic_order": "none", "formation_energy_with_spin_orbit_eV_per_atom": -0.391, "band_gap_with_spin_orbit_eV": 0.0, "states_at_fermi_level_with_spin_orbit_per_eV_per_atom": 0.28, "dimensions_of_bonding": 3, "is_polar": false, "nearest_neighbours_Å": {"Pd–In": 2.76, "Pd–Au": 2.83}, "neighbours": {"Pd1": "4 In at 2.76 Å and 4 Au at 2.83 Å", "Pd2": "6 In (1 at 2.77, 2 at 2.78 and 3 at 2.79 Å), 2 Au at 2.86 Å and 3 Pd (1 at 2.90 and 2 at 3.31 Å)", "Au": "4 Pd (2 at 2.83 and 2 at 2.86 Å), 6 In (5 at 2.86 to 2.92 and 1 at 3.43 Å) and 2 Au at 3.31 Å [distorted anticuboctahedron]", "In1": "5 Pd (1 at 2.77, 2 at 2.78 and 2 at 2.79 Å), 2 Au at 2.91 Å and 7 In at 3.31 to 3.54 Å", "In2": "3 Pd (2 at 2.76 and 1 at 2.79 Å), 4 Au (2 at 2.86, 1 at 2.92 and 1 at 3.43 Å) and 6 In (2 at 3.31, 2 at 3.34 and 2 at 3.52 Å) [1 more Pd at 3.44 Å]"}, "lowest_mixture_of_other_formulas": [{"formula": "Pd2In3", "space_group": "P-3m1", "share_of_atoms": 0.37, "formation_energy_eV_per_atom": -0.556, "structure_is_from": "the Materials Project"}, {"formula": "Pd2AuIn", "space_group": "P4/mmm", "share_of_atoms": 0.37, "formation_energy_eV_per_atom": -0.478, "structure_is_from": "OQMD"}, {"formula": "AuIn", "space_group": "Cmcm", "share_of_atoms": 0.259, "formation_energy_eV_per_atom": -0.28, "structure_is_from": "our own calculations"}], "energy_above_that_mixture_meV_per_atom": 66}, "structure": {"cell": {"a": 10.011, "b": 3.313, "c": 10.723, "beta": 108.66}, "sites": [["Pd", "2a", 0, 0, 0], ["Pd", "4i", 0.3726, 0, 0.3876], ["Au", "4i", 0.33, 0, 0.7966], ["In", "4i", 0.0989, 0, 0.396], ["In", "4i", 0.3624, 0, 0.1249]], "relaxed_in": "r²SCAN", "before_relaxation": {"source": "a calculated one from the Alexandria database", "space_group": "C2/m", "cell": {"a": 10.155, "b": 3.352, "c": 10.807, "beta": 109.33}, "sites": [["Pd", "2a", 0, 0, 0], ["Pd", "4i", 0.3751, 0, 0.3866], ["Au", "4i", 0.3275, 0, 0.7974], ["In", "4i", 0.1021, 0, 0.3967], ["In", "4i", 0.365, 0, 0.1251]]}}, "notes_on_the_results": {"notes": ["No lower state came from starting with parallel spins."]}, "run_times": {"relaxation_and_ground_state": ["The learned potential PET-MAD, first guess at the structure, which DFT may not use (9 atoms): 11 s on 4 vCPUs (Intel Xeon).", "r²SCAN single point, 2 runs (9 atoms): 13 s (225 k-points, light settings) and 16 s (80 k-points, spin-polarised) on 4 vCPUs (AMD EPYC).", "r²SCAN single point, 3 runs (9 atoms): from 5 s (225 k-points, spin-polarised, light settings) to 11 s (540 k-points) on 16 vCPUs (AMD EPYC), summing to 24 s.", "r²SCAN relaxation, 2 runs (9 atoms): 17 s (240 k-points, 9 steps) and 24 s (540 k-points, 6 steps) on 16 vCPUs (AMD EPYC).", "r²SCAN single point with band energies (9 atoms, 288 k-points, bands at 420 k-points): 22 s on 16 vCPUs (Intel Xeon).", "r²SCAN single point with density of states (9 atoms, 135 k-points, 1,080-point k-mesh for the density of states): 17 s on 16 vCPUs (AMD EPYC).", "r²SCAN+SOC single point with density of states (9 atoms, 135 k-points, 1,080-point k-mesh for the density of states): 39 s on 16 vCPUs (AMD EPYC).", "Together these used 41 vCPU-minutes."]}}